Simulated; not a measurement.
{"material": "amorphous SiO₂/largely crystalline HfO₂ with an oxide layer of 75% Ti and 25% C", "family": "dipole layers between amorphous silica and largely crystalline hafnia", "design": {"dopant": "Ti", "codopant": "C", "share": 25}, "added_cations_1e14_per_cm2": {"C": 1.81, "Ti": 5.44}, "method": "Learned potentials made this structure. NEP89 quenched the two films, and PET-MAD relaxed them, and then, with every mass set to 25 u, melted the middle of the stack at 5000 K, held it at 3200 K for 4.5 ps, cooled it to 1400 K in 9 ps and then to 100 K, and relaxed it. r²SCAN at 500 eV (PAW, Γ point, dipole correction) then relaxed it for up to 12 steps, towards 0.12 eV/Å. Atoms tagged 0 stayed where the potentials put them, and those tagged 2 moved as one body. The undoped stacks' and crystalline oxides' values were calculated beforehand in the DFT code, with the same PAW files. A threshold shift is the vacuum step of a blank, which is the same stack with a layer of HfO₂, less this stack's. In trials with C alone, no chain of bonds joined the silica to the hafnia in 12 of 16 cells. The shift of such a cell is that of two separate faces with the oxide between them, and not of a bonded gate stack. About half of the carbon was free CO₂.", "check_against_measurements": "This method missed its check: for six elements, differences between mean shifts were 0.32 V off, where 0.25 was allowed and predicting no change gives 0.44. That supports a large change's direction, and not its size. The other quantities are unchecked. No measured shift was compared for C. Measured with Ti alone, in other stacks: about +0.25 V for 1 nm of its oxide (Maeng et al., Applied Physics Letters 96, 082905, 2010).", "limits": "There is no silicon channel, gate metal or fixed charge, and the layer was put at the interface by hand. The potentials have no explicit long-range electrostatics. PET-MAD's energies favour large dipoles more than r²SCAN's do, so it probably exaggerates differences between layers. The slab's free faces can set its gap. The melt's height is fixed by an assumed volume for each oxide, which the added thickness mostly repeats.", "note": "This is one small glass. Its step scatters from glass to glass by 0.6 to 1.2 V, depending on the layer, so only the mean of many is a prediction. A state's shares are as the DFT code divides it among the atoms, and another division would give other shares.", "zero_of_the_shifts": "The blank only adds HfO₂ to HfO₂, which should shift nothing, yet its vacuum step lies 0.26 ± 0.05 V from that of the stack with no layer, for an unknown cause. So the zero of these shifts is unsure by about that much, and those from the blank were mostly more negative than the measured ones. This layer's mean shift is negative from the blank and positive from the stack with no layer, so the calculation doesn't show which way it moves a threshold.", "threshold_shift_of_all_cells_V": {"mean": -0.143, "standard_error": 0.059, "cells": 124, "mean_from_the_stack_with_no_layer": 0.131}, "r2SCAN": {"vacuum_step_hafnia_less_silica_eV": -1.616, "slab_gap_eV": 3.173, "highest_filled_state_shares": {"Si": 0.0, "O": 0.95, "Hf": 0.05, "Ti": 0.0, "C": 0.0}, "lowest_empty_state_shares": {"Si": 0.0, "O": 0.21, "Hf": 0.05, "Ti": 0.73, "C": 0.0}, "threshold_shift_V": -0.168, "largest_force_left_eV_per_angstrom": 2.077, "dopants": {"C": {"effective_coordination_number": 2.47, "oxygen_bond_angstrom": 1.216, "share_of_its_oxygens_on_Si": 0.0, "share_of_its_oxygens_on_Hf": 0.4}, "Ti": {"effective_coordination_number": 4.04, "oxygen_bond_angstrom": 1.84, "share_of_its_oxygens_on_Si": 0.29, "share_of_its_oxygens_on_Hf": 0.58}}, "Si_O_Si_bridges": 44, "oxygens_on_one_Si": 8, "O_O_bonds": 0}, "structure_from_the_learned_potentials": {"cell_angstrom": [10.5, 10.5, 30.0], "elements": "Si Si Si O O Si O Si O O O O O Si O Si O Si O O O Si O O Si O O O O O Si Si Si O Si Si O Si O O O O Si O Si O O O O O Si Si O O O Si Si O O O Si O O Si O O O O O O O O O O Hf O Hf Hf Hf O O Hf O O O O O O Hf Hf O Hf Hf O O Hf Hf O O Hf Hf Hf O O O Hf O Hf O Hf Hf O O O O O Hf O O Hf O O O O O O O O O O Hf O O O O O Hf O O Hf O O O Hf Ti O O O O O O O Ti O Ti Ti O C O O O O Ti O O Ti O C", "tags": "011111111000010101011101111100100011001111100111110000000001000010010111211122221121122112212122121221212111221211121122111121211211222121222221111111111111111111111111", "positions_angstrom": [[6.223, 4.49, 6.863], [6.102, 4.32, 9.918], [8.327, 2.561, 10.926], [4.879, 1.779, 13.294], [10.284, 9.295, 11.453], [1.167, 5.598, 11.114], [1.096, 4.734, 9.752], [9.596, 5.79, 13.297], [6.511, 3.619, 14.564], [4.187, 0.811, 6.212], [7.568, 8.087, 6.314], [6.368, 3.982, 8.39], [7.666, 4.291, 6.115], [6.41, 8.992, 11.92], [9.73, 7.758, 7.795], [3.741, 1.626, 12.152], [4.166, 2.169, 8.406], [8.521, 1.005, 13.752], [9.373, 4.705, 8.049], [8.514, 1.934, 12.41], [2.584, 0.685, 12.782], [2.309, 9.617, 13.058], [4.89, 8.663, 6.667], [0.242, 5.152, 12.35], [9.97, 8.97, 13.014], [6.66, 5.78, 10.266], [7.565, 7.923, 11.378], [6.824, 10.35, 11.135], [3.679, 10.112, 8.506], [10.27, 10.38, 7.522], [7.45, 0.102, 9.647], [9.988, 9.17, 8.536], [6.169, 7.696, 7.123], [6.127, 0.39, 8.688], [6.468, 7.347, 10.27], [3.818, 4.513, 11.615], [9.416, 6.224, 5.765], [9.2, 7.764, 6.26], [9.519, 3.497, 10.374], [2.695, 5.65, 11.596], [3.403, 9.028, 14.093], [9.703, 7.418, 13.343], [1.047, 8.599, 10.701], [8.571, 9.499, 9.213], [10.389, 3.931, 9.062], [4.962, 4.966, 12.642], [8.299, 1.45, 9.76], [3.107, 3.093, 11.94], [0.698, 7.05, 10.664], [8.746, 9.924, 13.418], [9.216, 4.729, 6.419], [3.746, 9.859, 6.886], [6.428, 7.874, 8.746], [5.076, 3.48, 6.257], [2.205, 9.547, 6.345], [0.645, 10.102, 6.189], [0.906, 2.618, 6.52], [0.977, 9.071, 9.156], [0.717, 1.18, 5.717], [4.516, 4.336, 10.167], [3.995, 2.358, 6.786], [5.842, 6.102, 6.824], [2.51, 2.918, 6.394], [4.596, 0.791, 9.168], [4.308, 0.998, 10.751], [0.59, 2.769, 8.14], [10.373, 3.712, 5.843], [2.358, 8.902, 11.589], [10.183, 8.895, 5.494], [5.251, 8.142, 11.064], [6.026, 9.246, 13.443], [8.161, 5.294, 12.757], [9.854, 4.731, 22.684], [8.199, 8.556, 20.54], [7.913, 5.039, 19.069], [1.128, 8.598, 20.569], [1.105, 0.596, 22.977], [6.354, 8.504, 24.074], [2.85, 3.258, 24.076], [6.354, 9.978, 22.684], [3.328, 3.903, 19.359], [9.797, 2.148, 20.442], [6.354, 2.006, 22.491], [0.991, 3.319, 20.163], [3.001, 9.133, 18.883], [4.602, 1.961, 24.449], [1.104, 1.966, 24.449], [4.331, 0.929, 20.823], [8.302, 10.138, 19.014], [9.854, 3.26, 24.076], [2.855, 9.981, 22.69], [1.136, 10.035, 19.077], [6.351, 3.257, 24.076], [8.0, 5.786, 17.083], [1.104, 7.214, 24.45], [9.857, 8.509, 24.078], [4.65, 10.283, 19.263], [2.854, 2.008, 22.491], [6.39, 6.41, 14.696], [4.604, 0.594, 22.976], [4.602, 5.843, 22.969], [9.9, 7.438, 20.35], [6.357, 7.255, 22.487], [4.606, 6.148, 20.754], [8.1, 1.962, 24.447], [9.968, 1.5, 16.676], [1.164, 6.118, 20.828], [2.767, 2.211, 20.387], [8.105, 7.211, 24.443], [1.103, 5.848, 22.973], [6.388, 7.698, 20.455], [1.1, 4.408, 24.502], [8.503, 3.434, 19.931], [5.837, 1.543, 18.644], [0.978, 4.956, 17.169], [4.602, 4.402, 24.497], [1.377, 4.995, 19.092], [6.25, 6.452, 18.838], [9.86, 2.01, 22.492], [2.855, 8.507, 24.076], [1.249, 0.805, 20.792], [8.395, 0.395, 17.18], [1.18, 10.374, 16.957], [8.354, 0.718, 20.72], [8.102, 4.404, 24.498], [5.537, 2.762, 16.812], [9.856, 9.981, 22.689], [2.208, 7.042, 15.474], [10.209, 1.074, 18.793], [6.353, 4.728, 22.684], [2.935, 7.632, 20.432], [6.037, 3.787, 18.722], [4.605, 7.209, 24.443], [2.853, 7.258, 22.489], [9.864, 7.26, 22.49], [9.936, 8.908, 18.8], [8.103, 5.843, 22.971], [7.993, 6.092, 20.794], [2.851, 4.73, 22.687], [8.104, 0.593, 22.976], [4.606, 9.651, 24.501], [8.102, 9.653, 24.502], [1.106, 9.656, 24.506], [6.165, 6.657, 16.613], [2.569, 1.018, 16.694], [4.281, 0.634, 15.714], [7.095, 0.999, 14.596], [2.943, 1.15, 18.585], [9.818, 5.214, 14.797], [0.862, 9.396, 13.769], [5.421, 8.493, 16.268], [9.675, 1.496, 14.732], [9.768, 5.04, 16.584], [6.406, 9.329, 18.947], [5.708, 2.064, 14.901], [6.531, 5.086, 13.532], [2.888, 6.378, 18.839], [5.801, 2.657, 18.04], [0.093, 7.439, 16.339], [9.297, 3.37, 17.078], [9.856, 5.852, 18.971], [1.549, 2.312, 16.332], [4.502, 5.309, 18.904], [6.873, 3.304, 10.917], [4.657, 8.762, 20.709], [4.932, 9.515, 14.895], [4.65, 5.54, 17.112], [1.16, 7.244, 15.902]]}, "structure_after_r2SCAN": {"cell_angstrom": [10.5, 10.5, 30.0], "elements": "Si Si Si O O Si O Si O O O O O Si O Si O Si O O O Si O O Si O O O O O Si Si Si O Si Si O Si O O O O Si O Si O O O O O Si Si O O O Si Si O O O Si O O Si O O O O O O O O O O Hf O Hf Hf Hf O O Hf O O O O O O Hf Hf O Hf Hf O O Hf Hf O O Hf Hf Hf O O O Hf O Hf O Hf Hf O O O O O Hf O O Hf O O O O O O O O O O Hf O O O O O Hf O O Hf O O O Hf Ti O O O O O O O Ti O Ti Ti O C O O O O Ti O O Ti O C", "tags": "011111111000010101011101111100100011001111100111110000000001000010010111211122221121122112212122121221212111221211121122111121211211222121222221111111111111111111111111", "positions_angstrom": [[6.223, 4.49, 6.863], [6.172, 4.308, 9.927], [8.382, 2.539, 10.941], [5.035, 1.535, 13.347], [10.404, 9.348, 11.494], [1.26, 5.611, 11.058], [1.113, 4.765, 9.696], [9.747, 5.815, 13.244], [6.689, 3.579, 14.317], [4.187, 0.811, 6.212], [7.568, 8.087, 6.314], [6.368, 3.982, 8.39], [7.666, 4.291, 6.115], [6.542, 8.964, 11.89], [9.73, 7.758, 7.795], [3.874, 1.618, 12.205], [4.166, 2.169, 8.406], [8.685, 1.026, 13.792], [9.373, 4.705, 8.049], [8.592, 1.892, 12.414], [2.624, 0.741, 12.75], [2.467, 9.656, 13.031], [4.89, 8.663, 6.667], [0.365, 5.141, 12.303], [10.14, 8.986, 13.053], [6.756, 5.764, 10.251], [7.691, 7.923, 11.303], [6.87, 10.349, 11.128], [3.679, 10.112, 8.506], [10.27, 10.38, 7.522], [7.461, 0.116, 9.629], [9.988, 9.17, 8.536], [6.169, 7.696, 7.123], [6.127, 0.39, 8.688], [6.55, 7.328, 10.252], [3.948, 4.571, 11.676], [9.416, 6.224, 5.765], [9.2, 7.764, 6.26], [9.57, 3.48, 10.392], [2.781, 5.647, 11.549], [3.651, 9.184, 14.033], [9.832, 7.436, 13.326], [1.133, 8.635, 10.7], [8.571, 9.499, 9.213], [10.389, 3.931, 9.062], [5.072, 5.167, 12.659], [8.315, 1.462, 9.748], [3.353, 3.142, 12.146], [0.799, 7.084, 10.687], [8.947, 9.945, 13.522], [9.216, 4.729, 6.419], [3.746, 9.859, 6.886], [6.428, 7.874, 8.746], [5.076, 3.48, 6.257], [2.205, 9.547, 6.345], [0.645, 10.102, 6.189], [0.906, 2.618, 6.52], [0.977, 9.071, 9.156], [0.717, 1.18, 5.717], [4.599, 4.32, 10.221], [3.995, 2.358, 6.786], [5.842, 6.102, 6.824], [2.51, 2.918, 6.394], [4.596, 0.791, 9.168], [4.357, 1.032, 10.756], [0.59, 2.769, 8.14], [10.373, 3.712, 5.843], [2.473, 8.942, 11.559], [10.183, 8.895, 5.494], [5.354, 8.098, 11.107], [6.29, 9.179, 13.444], [8.309, 5.343, 12.684], [10.252, 5.128, 22.737], [8.58, 8.911, 20.601], [8.304, 5.403, 19.134], [1.525, 8.973, 20.659], [1.504, 0.993, 23.03], [6.752, 8.902, 24.126], [3.248, 3.655, 24.129], [6.752, 10.375, 22.737], [3.72, 4.254, 19.418], [10.182, 2.491, 20.477], [6.752, 2.403, 22.544], [1.366, 3.671, 20.143], [3.375, 9.482, 18.947], [5.0, 2.358, 24.502], [1.502, 2.363, 24.502], [4.714, 1.306, 20.861], [8.695, 10.458, 19.095], [10.252, 3.657, 24.129], [3.254, 10.378, 22.743], [1.515, 10.389, 19.168], [6.749, 3.654, 24.128], [8.398, 5.975, 17.119], [1.502, 7.611, 24.502], [10.255, 8.906, 24.131], [5.025, 10.635, 19.321], [3.252, 2.406, 22.543], [6.711, 6.376, 14.759], [5.002, 0.992, 23.028], [5.0, 6.24, 23.022], [10.291, 7.805, 20.424], [6.755, 7.652, 22.54], [5.014, 6.514, 20.788], [8.498, 2.359, 24.5], [10.305, 1.633, 16.642], [1.583, 6.485, 20.876], [3.147, 2.579, 20.429], [8.503, 7.609, 24.496], [1.501, 6.245, 23.026], [6.761, 8.05, 20.489], [1.498, 4.806, 24.555], [8.909, 3.784, 19.93], [6.158, 1.861, 18.609], [1.238, 5.269, 17.206], [5.001, 4.8, 24.55], [1.721, 5.363, 19.116], [6.631, 6.797, 18.839], [10.258, 2.408, 22.545], [3.253, 8.904, 24.129], [1.615, 1.191, 20.853], [8.766, 0.541, 17.202], [1.485, 10.629, 17.032], [8.732, 1.085, 20.788], [8.5, 4.801, 24.551], [5.956, 3.062, 16.753], [10.254, 10.378, 22.742], [2.438, 7.818, 16.066], [10.532, 1.38, 18.833], [6.751, 5.125, 22.737], [3.319, 7.984, 20.476], [6.427, 4.096, 18.675], [5.004, 7.607, 24.495], [3.251, 7.655, 22.542], [10.263, 7.657, 22.543], [10.337, 9.226, 18.878], [8.501, 6.24, 23.024], [8.344, 6.455, 20.858], [3.249, 5.128, 22.74], [8.502, 0.99, 23.029], [5.004, 10.048, 24.554], [8.501, 10.05, 24.554], [1.504, 10.054, 24.559], [6.538, 6.882, 16.615], [2.894, 1.256, 16.74], [4.563, 0.795, 15.821], [7.26, 0.98, 14.666], [3.24, 1.489, 18.637], [10.005, 5.24, 14.733], [1.06, 9.349, 13.792], [5.746, 8.67, 16.166], [9.842, 1.601, 14.727], [10.062, 5.152, 16.514], [6.779, 9.675, 19.013], [5.905, 2.111, 14.91], [6.693, 5.161, 13.476], [3.267, 6.719, 18.879], [6.179, 2.976, 17.997], [0.156, 7.774, 16.25], [9.655, 3.494, 17.022], [10.234, 6.226, 19.099], [1.88, 2.509, 16.229], [4.871, 5.651, 18.941], [6.939, 3.303, 10.944], [5.036, 9.123, 20.769], [5.202, 9.692, 14.815], [4.996, 5.84, 17.142], [1.3, 7.807, 16.144]]}, "run_times": ["melt and quench of 2 cells with the learned potential PET-MAD, 64 runs (168 atoms): 2,254 to 6,858 s each on 4 vCPUs (AMD EPYC, Intel Xeon).", "r²SCAN relaxation, 124 runs (168 atoms): 97 to 1,110 s each on 16 vCPUs (AMD EPYC, Intel Xeon).", "HSE06 single point, 4 runs (168 atoms): 434 to 783 s each on 16 vCPUs (AMD EPYC, Intel Xeon)."]}